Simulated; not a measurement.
{"formula": "CuMgSnS4", "space_group": "Imma", "property": "magnetic moments under pressure", "method": {"name": "r²SCAN, from cells of slightly less and more volume with the shape and atoms relaxed, at 0 K", "program": "dft", "known_error": "In our tests of r²SCAN on three strongly magnetic metals, the net moment's fall with pressure was within 12% of the measured one in two of them, but three times too small in YFe₂, and in 29 crystals whose d ln m/d ln V was 1 or more, another meta-GGA found no magnetic order in half, and typically differed by a factor of two in the rest."}, "notes": ["The values leave out spin–orbit coupling."], "caution": "The crystal's structure or ground state is in some doubt; see the notes after the results.", "structure": {"cell": {"a": 7.249, "b": 7.438, "c": 10.311}, "sites": [["Cu", "4e", 0, 0.25, 0.639], ["Mg", "4c", 0.25, 0.25, 0.25], ["Sn", "4a", 0, 0, 0], ["S", "8h", 0, 0.0085, 0.2449], ["S", "8i", 0.2499, 0.25, 0.499]], "relaxed_in": "r²SCAN", "starting_structure": "a calculated one from the Alexandria database"}, "values": {"log_moment_slope_with_log_volume": null, "hydrostatic_bulk_modulus_GPa": 73.5}, "ground_state": {"method": "r²SCAN", "program": "dft", "energy_above_hull_meV_per_atom": 95, "magnetic_order": "antiferromagnetic", "kind_of_order_is_decided_in_this_method": false}, "notes_on_the_results": {"notes": ["With 2% less and more volume (steps of 0.02 in ln V), and the shape and atoms relaxed, in the same magnetic order, the pressure changes by +1.54 and −1.40 GPa, which is a bulk modulus of 73.5 GPa. Each 1% of volume changes a by 0.41%, b by 0.26% and c by 0.33%.", "The moments are too weak for a slope, at 0.050 μB per atom. From the squeezed cell to the stretched one, the integral of the spin density's size is 0.025, 0.050 and 0.064 μB per atom.", "The remaining notes are on the crystal's structure and ground state.", "The magnetic order is undecided, since the lowest states are too close to rank with confidence. Only some starts reach its moments, and DFT often gives such a metal moments that the real one lacks, so this one's may not be real."]}, "run_times": {"this_property": ["r²SCAN relaxation in a fixed cell, 9 runs (14 atoms, 7×7×7 k-mesh, spin-polarised): from 29 s (1 step) to 2.3 min (2 steps) on 16 vCPUs, summing to 11 min."]}}